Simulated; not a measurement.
{"formula": "K3Ce2TiS6", "space_group": "C2/m", "property": "relaxed structure and formation energy", "method": {"name": "r²SCAN+rVV10", "program": "dft", "known_error": "On compounds with a large volume per atom in our tests, it missed measured formation enthalpies by 0.06 eV per atom and volumes by 1.7% on average. Its competing phases and elements may have used any of our builds. Put on one zero, their energies agreed within 0.13 meV per atom in nine of ten, but about one magnetic run in fifty ended in another state."}, "notes": ["A learned potential took the relaxation's first steps, and DFT finished it. No distortion of lower symmetry was looked for, except any that an order of spins or orbitals brings, so the crystal may be unstable against one.", "The hull is built from a list of measured and predicted phases of these elements, in the same method. Most of those were relaxed by a learned potential and then loosely by DFT, which in a few left the potential's cell as it was.", "In our tests the cohesive energies of 22 transition metals missed by 0.4 eV per atom on average, and a compound carries its elements' errors in proportion.", "A label such as K1 counts that element's sites, in the structure's order.", "The formation energy is relative to bcc K, fcc Ce, ω-Ti (lower in r²SCAN+rVV10 than its usual form) and orthorhombic S₈.", "Our list of phases has no other structure of this formula, so none was compared.", "r²SCAN leaves the 4f electron of trivalent Ce at the Fermi level, which can make an insulator a metal. A partly filled 4f shell has several states in r²SCAN, and a calculation can end in one that is up to 0.1 eV per atom above the lowest.", "Its gap is called direct or indirect in the zone of the magnetic cell, which is twice as large as the crystal's primitive cell and folds its bands.", "Beside the open 4f shell of trivalent Ce, Eu or Yb, the gap in r²SCAN+rVV10 usually opens at the 4f levels, and was 4 to 8 times too narrow in our tests on five oxides.", "r²SCAN+rVV10 can choose the wrong magnetic order, or give one to a crystal that really has none.", "The moment on Ce is the spin alone, without the orbital moment, which opposes the spin and is usually larger."], "structure": {"cell": {"a": 7.019, "b": 12.12, "c": 7.615, "beta": 107.67}, "sites": [["K", "2a", 0, 0, 0], ["K", "4g", 0, 0.3303, 0], ["Ce", "4h", 0, 0.1685, 0.5], ["Ti", "2d", 0, 0.5, 0.5], ["S", "4i", 0.2659, 0, 0.698], ["S", "8j", 0.2235, 0.3461, 0.7041]], "relaxed_in": "r²SCAN+rVV10", "before_relaxation": {"source": "a calculated one from the Alexandria database", "space_group": "C2/m", "cell": {"a": 6.947, "b": 12.036, "c": 7.74, "beta": 107.51}, "sites": [["K", "2a", 0, 0, 0], ["K", "4g", 0, 0.3315, 0], ["Ce", "4h", 0, 0.1665, 0.5], ["Ti", "2d", 0, 0.5, 0.5], ["S", "4i", 0.2565, 0, 0.6995], ["S", "8j", 0.2219, 0.3447, 0.6995]]}}, "values": {"formation_energy_eV_per_atom": -1.919, "energy_above_hull_meV_per_atom": 56, "cohesive_energy_eV_per_atom": 4.82, "band_gap_eV": 0.23, "gap_is_direct": true, "least_direct_gap_eV": 0.23, "density_g_per_cm3": 3.43, "volume_Å3_per_atom": 25.72, "magnetic_order": "antiferromagnetic", "kind_of_order_is_decided_in_this_method": true, "net_moment_μB_per_formula_unit": 0.0, "dimensions_of_bonding": 3, "is_polar": false, "nearest_neighbours_Å": {"Ti–S": 2.54, "Ce–S": 2.83, "K–S": 3.11}, "neighbours": {"K1": "6 S (4 at 3.11 and 2 at 3.37 Å) [KS₆ octahedron, angles 74 to 106°]", "K2": "6 S (2 at 3.12, 2 at 3.15 and 2 at 3.28 Å) [KS₆ octahedron, angles 72 to 103°]", "Ce": "6 S (2 at 2.83, 2 at 2.84 and 2 at 2.87 Å) [CeS₆ octahedron, angles 78 to 96°]", "Ti": "6 S (2 at 2.54 and 4 at 2.62 Å) [TiS₆ octahedron]", "S1": "1 Ti at 2.54 Å, 2 Ce at 2.87 Å and 3 K (2 at 3.15 and 1 at 3.37 Å)", "S2": "1 Ti at 2.62 Å, 2 Ce at 2.83 and 2.84 Å and 3 K (1 at 3.11, 1 at 3.12 and 1 at 3.28 Å)"}, "lowest_mixture_of_other_formulas": [{"formula": "KCeS2", "space_group": "R-3m", "share_of_atoms": 0.667, "formation_energy_eV_per_atom": -2.144, "structure_is_from": "the Materials Project"}, {"formula": "KTi6S8", "space_group": "P-3", "share_of_atoms": 0.139, "formation_energy_eV_per_atom": -1.707, "structure_is_by_analogy": true}, {"formula": "K2TiS3", "space_group": "C2/c", "share_of_atoms": 0.111, "formation_energy_eV_per_atom": -1.601, "structure_is_from": "the Materials Project"}, {"formula": "K4TiS4", "space_group": "P-43n", "share_of_atoms": 0.083, "formation_energy_eV_per_atom": -1.569, "structure_is_by_analogy": true}], "energy_above_that_mixture_meV_per_atom": 56}, "notes_on_the_results": {"notes": ["Through its 6 S, Ce shares edges with 3 Ce and 3 Ti. Through its 6 S, Ti shares edges with 6 Ce. That count leaves out K."]}, "run_times": {"relaxation_and_ground_state": ["The learned potential PET-MAD, first guess at the structure, which DFT may not use (12 atoms): 12 s on 4 vCPUs (AMD EPYC).", "r²SCAN+rVV10 single point (12 atoms, 32 k-points, spin-polarised): 6.0 min on 4 vCPUs (Intel Xeon).", "r²SCAN+rVV10 single point, 14 runs (spin-polarised): from 47 s (24 atoms, 40 k-points, light settings) to 3.3 min (12 atoms, 135 k-points) on 16 vCPUs (Intel Xeon), summing to 24 min.", "r²SCAN+rVV10 relaxation, with its SCF unconverged (12 atoms, 160 k-points, spin-polarised): 72 s on 16 vCPUs (AMD EPYC).", "r²SCAN+rVV10 relaxation (12 atoms, 160 k-points, spin-polarised, 7 steps): 13 min on 32 vCPUs (Intel Xeon).", "r²SCAN+rVV10 single point (12 atoms, 80 k-points, light settings): 21 s on 4 vCPUs (Intel Xeon).", "r²SCAN+rVV10 single point, 5 runs (24 atoms, spin-polarised): from 32 s (40 k-points, light settings) to 87 s (80 k-points) on 16 vCPUs (Intel Xeon), summing to 4.2 min.", "r²SCAN+rVV10 relaxation (24 atoms, 36 k-points, spin-polarised, 5 steps): 1.7 min on 16 vCPUs (Intel Xeon).", "r²SCAN+rVV10 single point with band energies, 3 runs (24 atoms, 80 k-points, spin-polarised): from 1.7 min (bands at 30 k-points) to 2.5 min (bands at 155 k-points) on 16 vCPUs (Intel Xeon), summing to 6.5 min.", "Together these used 18 vCPU-hours."]}}